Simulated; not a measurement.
{"formula": "AgMg2InSe4", "space_group": "Cm", "property": "Seebeck coefficient against doping and temperature", "of": {"carriers": "holes"}, "method": {"name": "Boltzmann equation at a constant relaxation time, on HSE06's bands with spin–orbit coupling, as our own script fitted them to its levels and r²SCAN's", "program": "The DFT code and BoltzTraP2 26.3.1", "known_error": "In our tests on 16 doped crystals with gaps under 1 eV in r²SCAN, it missed 66 measured coefficients by 20 μV/K in the median, and nine in ten by under 70."}, "notes": ["BoltzTraP2 interpolated the bands from 268 k-points that symmetry leaves distinct, and misses further points near the edges by about 1 meV.", "Each mass is that of one parabolic band with as many holes and the same conductivity or Seebeck coefficient.", "While one sign of carrier conducts, the coefficient depends on how the relaxation time changes with energy, and not on its length. The second set of values has scattering in proportion to the density of states, which in doped crystals missed measurements by more, nearly always falling short, and sometimes had the wrong sign.", "The highest power factor is sought among the dopings of 10¹⁷ to 10²¹ per cm³ that give the coefficient the carriers' own sign, and leave the Fermi level within 0.5 eV of the gap.", "Doping only moves the Fermi level in the static crystal's bands, which is crude at 10²¹ per cm³. Phonon drag and polarons are left out, and whether the crystal can be so doped or so heated isn't calculated.", "The remaining notes are on the crystal's structure and ground state.", "r²SCAN+rVV10 puts Cu's and Ag's filled d levels too high, so such a compound's gap is typically 0.6 to 1.1 eV too narrow, and can close."], "caution": "Some of these results are doubtful; see the notes after them.", "structure": {"cell": {"a": 15.444, "b": 4.238, "c": 7.34, "beta": 117.11}, "sites": [["Ag", "2a", 0, 0, 0], ["Mg", "2a", 0.2277, 0, 0.5757], ["Mg", "2a", 0.7388, 0, 0.0929], ["In", "2a", 0.4761, 0, 0.52], ["Se", "2a", 0.1876, 0, 0.2022], ["Se", "2a", 0.413, 0, 0.7843], ["Se", "2a", 0.6687, 0, 0.6945], ["Se", "2a", 0.9296, 0, 0.2799]], "relaxed_in": "r²SCAN+rVV10", "starting_structure": "a calculated one, made by putting other elements into a structure from the Materials Project or the Crystallography Open Database and relaxing it with the learned potential PET-OMat"}, "values": {"net_doping_per_cm3": [1e+18, 1e+19, 1e+20, 1e+21], "seebeck_coefficient_microvolt_per_K": {"300 K": [573, 375, 182, 39], "600 K": [643, 445, 248, 68], "900 K": [669, 481, 284, 93]}, "seebeck_coefficient_with_scattering_by_density_of_states_microvolt_per_K": {"300 K": [538, 342, 155, 46], "600 K": [618, 420, 226, 72], "900 K": [405, 462, 269, 88]}, "seebeck_coefficient_by_axis_microvolt_per_K": {"best conducting": {"300 K": [575, 377, 184, 42], "600 K": [646, 448, 252, 70], "900 K": [677, 484, 286, 92]}, "second": {"300 K": [562, 364, 166, -23], "600 K": [608, 410, 210, 5], "900 K": [594, 439, 241, 58]}, "third": {"300 K": [538, 343, 173, 50], "600 K": [691, 495, 310, 222], "900 K": [443, 662, 476, 313]}}, "conductivity_over_relaxation_time_1e18_per_ohm_m_s": {"300 K": [0.037, 0.37, 3.6, 25], "600 K": [0.032, 0.32, 3.1, 24], "900 K": [0.028, 0.28, 2.7, 22]}, "conductivity_over_relaxation_time_by_axis_1e18_per_ohm_m_s": {"best conducting": {"300 K": [0.099, 0.98, 9.5, 72], "600 K": [0.086, 0.85, 8.3, 68], "900 K": [0.077, 0.76, 7.5, 62]}, "second": {"300 K": [0.013, 0.13, 1.2, 4.1], "600 K": [0.0091, 0.09, 0.84, 3.5], "900 K": [0.0068, 0.066, 0.62, 3.2]}, "third": {"300 K": [0.00039, 0.0038, 0.031, 0.28], "600 K": [0.00032, 0.0032, 0.032, 0.41], "900 K": [0.00064, 0.0049, 0.051, 0.87]}}, "undoped_seebeck_coefficient_microvolt_per_K": {"600 K": -613, "900 K": -417}, "undoped_seebeck_coefficient_with_scattering_by_density_of_states_microvolt_per_K": {"600 K": -943, "900 K": -625}, "undoped_seebeck_coefficient_by_axis_microvolt_per_K": {"best conducting": {"600 K": -267, "900 K": -170}, "second": {"600 K": -882, "900 K": -625}, "third": {"600 K": -1004, "900 K": -685}}, "undoped_conductivity_over_relaxation_time_1e18_per_ohm_m_s": {"600 K": 8.7e-05, "900 K": 0.006}, "undoped_conductivity_over_relaxation_time_by_axis_1e18_per_ohm_m_s": {"best conducting": {"600 K": 0.00013, "900 K": 0.0088}, "second": {"600 K": 7.7e-05, "900 K": 0.0053}, "third": {"600 K": 5.8e-05, "900 K": 0.004}}, "undoped_carriers_of_each_sign_per_cm3": {"600 K": 480000000000000.0, "900 K": 3.7e+16}, "fermi_level_below_the_valence_band_top_eV": {"300 K": [-0.11, -0.05, 0.02, 0.18], "600 K": [-0.28, -0.16, -0.03, 0.17], "900 K": [-0.46, -0.28, -0.09, 0.16]}, "conductivity_mass_in_electron_masses": {"300 K": [0.75, 0.76, 0.79, 1.1], "600 K": [0.89, 0.89, 0.92, 1.2], "900 K": [1.0, 1.0, 1.0, 1.3]}, "seebeck_mass_in_electron_masses": {"300 K": [1.9, 1.9, 1.8, 1.3], "600 K": [1.6, 1.6, 1.6, 1.2], "900 K": [1.4, 1.4, 1.4, 1.1]}, "highest_power_factor_over_relaxation_time_1e10_W_per_m_K2_s": {"300 K": 12, "600 K": 22, "900 K": 28}, "doping_at_that_power_factor_per_cm3": {"300 K": 1e+20, "600 K": 2e+20, "900 K": 3e+20}, "seebeck_coefficient_at_that_power_factor_microvolt_per_K": {"300 K": 166, "600 K": 175, "900 K": 180}, "gap_of_these_bands_eV": 1.15}, "ground_state": {"method": "r²SCAN+rVV10", "program": "dft", "energy_above_hull_meV_per_atom": 36, "magnetic_order": "none"}, "notes_on_the_results": {"notes": ["The bands are r²SCAN's, corrected by a fit to HSE06's own levels at 39 k-points. Near the edges the fit misses a point that is left out of it by about 1 meV, on average.", "The bands have a gap of 1.15 eV, against a gap of 0.62 eV in r²SCAN with spin–orbit coupling.", "Within 0.3 eV of their top, the valence bands have maxima at Γ (one valley).", "The undoped crystal's own electrons and holes change the coefficient by 10 μV/K or more up to 10¹⁸ per cm³ at 900 K, and the second set's often at heavier doping and lower temperature too. Those values hang on the gap, and on giving electrons and holes the same relaxation time.", "The undoped values hang on the gap, and the coefficient above all on the assumption that electrons and holes have the same relaxation time. At 600 and 900 K they hold only for a perfect crystal, since a real one's defects can outnumber so few carriers. At 600 K the coefficient can be tens of μV/K off, since the sums count no state over 18 kT from the Fermi level. At 300 K the gap is too wide for the sums to give them.", "The values without an axis are for grains of all orientations side by side. In so low a symmetry the axes are the conductivity's principal ones, which are found anew at each doping and temperature. It can conduct under 5% as well along the third as it does at best, so the coefficient there is of little use, and a few carriers of the other sign can set it."]}, "run_times": {"this_property": ["r²SCAN single point, 2 runs (8 atoms): 10 s (48 k-points) and 22 s (200 k-points) on 4 vCPUs (AMD EPYC).", "r²SCAN single point with band energies (8 atoms, 120 k-points, bands at 146 k-points): 12 s on 16 vCPUs (AMD EPYC).", "r²SCAN single point with band energies (8 atoms, 120 k-points, bands at 21 k-points): 20 s on 4 vCPUs (AMD EPYC).", "r²SCAN+SOC single point with band energies, 6 runs (8 atoms, 96 k-points): from 20 s (bands at 5 k-points) to 52 s (bands at 76 k-points) on 16 vCPUs, summing to 3.1 min.", "Gaussian-process model of a hybrid's correction to the bands, 3 runs: 2 s each on 4 vCPUs (Intel Xeon), summing to 6 s.", "HSE06+SOC single point with band energies, 2 runs (8 atoms, 16 k-points, light settings): 2.1 min (bands at 14 k-points) and 3.2 min (bands at 18 k-points) on 16 vCPUs (AMD EPYC).", "BoltzTraP2, band interpolation and Boltzmann transport (8 atoms, 8 bands, 268 irreducible k-points): 23 s on 4 vCPUs (Intel Xeon).", "BoltzTraP2, band interpolation and search for valleys (8 atoms, 8 bands, 268 irreducible k-points): 21 s on 4 vCPUs (Intel Xeon).", "Together these used 2.4 vCPU-hours."]}}